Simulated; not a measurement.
{"material": "amorphous B₈₀C₂₀ at 1.972 g/cm³", "family": "covalent amorphous films", "design": {"base": "B", "second": "C", "second_percent": 20, "third": null, "third_percent": 0, "fourth": null, "fourth_percent": 0, "packing": 75}, "nominal_atomic_percent": {"B": 80.0, "C": 20.0}, "method": "One cell of this glass, which learned potentials quenched from the melt and DFT then relaxed. One cell's values scatter about the glass's. Springs hindered gas molecules from forming while it was hot, and where there is Si they also hinder any O from bonding to C or H. The density is an input. So fast a quench leaves far more dangling bonds than a real film has, and the composition may really crystallise or unmix. VASP then calculated the cells in r²SCAN+rVV10 at one k-point, without spin. A cell counts as relaxed if no force is over 0.15 eV/Å. A learned potential proposes how the ions follow a strain or a field, and directions in which it slides are pinned. That can leave one cell's modulus a fifth too high. The moduli are Voigt's averages, an upper bound. Neighbours are counted within 0.4 Å of the sum of their covalent radii but not across four-membered rings, and their means are over the atoms other than hydrogen. The mean bond length averages each kind of bond's median, and leaves out bonds to hydrogen. The formation energy is from the elements' crystals and molecules, whose runs had their own cutoff and k-meshes, with no correction. The electrons' responses are plain r²SCAN's. The spectrum is of independent electrons on a finer mesh, with the empty bands raised by HSE06's shift. The index is at 633 nm, from ε∞ in a finite field, with that spectrum's dispersion. A defect's absorption can pull a cell's index below √ε∞.", "check_against_measurements": {"summary": "Against measurements on deposited films, at their measured densities, this method's mean error, and its root-mean-square error in a change, were: Young's modulus 15% high and 31% (9 cases, and 4 with no value); index 31% high and 76% (10 cases, and 7 with no value); dielectric constant κ 4% low and 23% (13 cases, and 1 with no value). Over amorphous materials of all sorts, they were 1% high and 2% for 50 bond lengths, and 1% high and 13% for 53 coordination numbers. The index did no better than predicting no change. No formation energy or thermal conductivity was compared.", "properties": {"Young's modulus": {"bar": "missed, with an error in a change of 31%, against a bar of 22% and 143% for predicting no change", "least_change_taken_as_resolved": "37%"}, "dielectric constant κ": {"bar": "missed, with an error in a change of 23%, against a bar of 15% and 40% for predicting no change", "least_change_taken_as_resolved": "27%"}, "mean bond length": {"bar": "missed, with an error in a change of 2.7% among films, against a bar of 2% and 22% for predicting no change", "least_change_taken_as_resolved": "4%"}, "mean coordination number": {"bar": "missed, with an error in a change of 13% (15% among films), against a bar of 10% and 69% for predicting no change", "least_change_taken_as_resolved": "17%"}}, "failed": {"refractive index": "an error in a change of 76%, against a bar of 3.5% and 18% for predicting no change"}}, "atoms_in_the_cell": {"B": 80, "C": 20}, "density_g_per_cm3": 1.972, "mean_coordination": 5.0, "mean_bond_length_angstrom": 1.747, "formation_energy_ev_per_atom": 0.38, "pressure_gpa": -6.288, "failures": ["It gave no elastic constants. The learned potential, which proposes the ions' moves, kept sliding into other minima."], "structure_from_the_learned_potential": {"cubic_cell_side_angstrom": 9.763, "positions_angstrom": {"B": [[1.324, 5.364, 5.06], [2.477, 7.217, 3.16], [5.305, 9.305, 4.79], [5.893, 1.445, 7.843], [7.236, 4.867, 8.038], [6.135, 1.988, 9.492], [5.457, 6.862, 6.517], [1.352, 3.202, 8.07], [2.319, 2.155, 5.377], [5.536, 4.141, 4.503], [4.549, 2.12, 0.526], [3.103, 7.845, 4.848], [4.015, 6.503, 5.618], [5.664, 5.062, 0.29], [2.629, 4.355, 4.026], [7.893, 2.698, 3.8], [8.548, 8.066, 2.808], [9.501, 9.409, 1.965], [1.549, 7.717, 7.122], [9.085, 6.085, 1.995], [6.441, 5.563, 6.845], [3.585, 1.733, 1.901], [2.912, 4.986, 5.767], [4.836, 7.603, 0.688], [1.296, 0.767, 6.021], [4.137, 1.368, 7.593], [8.355, 4.324, 0.546], [3.44, 0.05, 8.515], [5.12, 9.638, 7.853], [6.793, 9.721, 7.201], [3.831, 6.902, 1.96], [3.286, 5.633, 2.912], [0.533, 0.145, 8.862], [6.553, 3.586, 3.037], [6.6, 2.24, 6.514], [4.858, 9.123, 9.675], [9.701, 4.212, 1.545], [6.05, 6.189, 8.323], [6.39, 0.244, 9.117], [4.89, 8.019, 2.727], [9.515, 3.69, 7.785], [3.081, 0.676, 5.974], [1.265, 2.044, 0.911], [9.291, 0.729, 3.358], [0.968, 2.529, 6.423], [1.079, 0.106, 2.966], [7.138, 3.313, 9.686], [7.362, 4.233, 4.56], [5.709, 0.73, 0.916], [0.928, 1.407, 7.821], [0.355, 8.46, 7.782], [6.642, 1.561, 4.92], [4.174, 5.165, 4.442], [9.352, 7.854, 4.52], [1.893, 9.494, 7.678], [7.924, 2.933, 5.661], [4.127, 6.863, 3.819], [5.245, 2.564, 3.837], [6.939, 6.087, 1.158], [1.362, 7.055, 4.487], [7.938, 9.654, 2.624], [3.748, 0.588, 0.544], [7.014, 6.975, 5.857], [3.307, 1.718, 9.075], [5.191, 2.715, 5.624], [1.593, 5.601, 3.31], [6.951, 9.618, 5.338], [5.436, 3.509, 0.446], [4.078, 0.406, 3.696], [6.462, 3.956, 6.069], [2.174, 0.731, 1.681], [5.978, 8.559, 6.295], [2.275, 6.735, 5.998], [0.777, 8.234, 3.264], [0.316, 9.666, 4.73], [0.734, 0.293, 0.786], [8.333, 9.344, 4.341], [6.807, 4.249, 1.434], [2.603, 3.433, 6.618], [1.693, 2.09, 2.695]], "C": [[0.53, 5.363, 2.234], [7.866, 6.852, 2.047], [7.67, 9.392, 8.413], [8.284, 4.1, 8.745], [9.681, 4.703, 5.408], [3.743, 2.227, 6.281], [0.215, 2.704, 1.966], [8.302, 6.753, 5.076], [8.984, 9.19, 8.359], [3.651, 9.378, 4.98], [6.558, 1.871, 3.295], [1.928, 2.422, 9.244], [5.369, 9.392, 3.146], [2.554, 2.689, 3.874], [6.431, 0.535, 2.415], [3.876, 1.99, 3.383], [9.414, 3.451, 6.125], [8.493, 5.338, 4.895], [9.15, 2.208, 2.985], [5.828, 6.559, 9.761]]}}, "structure_relaxed_by_dft": {"cubic_cell_side_angstrom": 9.763, "positions_angstrom": {"B": [[1.344, 5.322, 5.066], [2.496, 7.206, 3.201], [5.34, 9.284, 4.769], [5.963, 1.4, 7.795], [7.103, 4.82, 8.242], [6.023, 2.033, 9.404], [5.469, 6.842, 6.598], [1.314, 3.155, 8.067], [2.319, 2.125, 5.388], [5.514, 4.146, 4.488], [4.479, 2.193, 0.502], [3.143, 7.799, 4.9], [4.056, 6.443, 5.668], [5.895, 5.008, 0.032], [2.631, 4.321, 4.066], [7.858, 2.739, 3.728], [8.411, 8.09, 2.77], [9.333, 9.677, 1.82], [1.431, 7.421, 7.154], [9.01, 6.184, 2.235], [6.536, 5.579, 6.883], [3.57, 1.736, 1.889], [2.923, 4.934, 5.794], [4.836, 7.644, 0.765], [1.302, 0.724, 6.001], [4.216, 1.432, 7.632], [8.452, 4.216, 0.503], [3.45, 0.107, 8.508], [5.152, 9.607, 7.872], [6.847, 9.669, 7.206], [3.879, 6.838, 2.019], [3.304, 5.589, 2.931], [0.622, 0.039, 8.89], [6.498, 3.635, 3.028], [6.598, 2.249, 6.47], [4.901, 9.148, 9.723], [9.694, 4.237, 1.612], [6.001, 6.198, 8.344], [6.473, 0.245, 9.139], [4.952, 8.005, 2.691], [9.501, 3.669, 7.751], [3.075, 0.634, 5.98], [1.237, 2.065, 0.935], [9.287, 0.749, 3.347], [0.954, 2.509, 6.423], [1.022, 0.022, 2.791], [7.042, 3.453, 9.531], [7.35, 4.235, 4.564], [5.678, 0.77, 0.899], [0.96, 1.355, 7.808], [0.443, 8.444, 7.749], [6.572, 1.524, 4.913], [4.164, 5.139, 4.462], [9.306, 7.837, 4.418], [1.932, 9.582, 7.611], [7.9, 2.961, 5.687], [4.14, 6.863, 3.841], [5.22, 2.567, 3.803], [6.801, 6.152, 1.153], [1.439, 6.995, 4.523], [7.885, 9.695, 2.575], [3.752, 0.589, 0.571], [7.056, 6.959, 5.893], [3.27, 1.748, 9.091], [5.174, 2.728, 5.628], [1.604, 5.591, 3.319], [6.949, 9.617, 5.327], [5.461, 3.497, 0.554], [4.061, 0.376, 3.716], [6.423, 3.963, 6.064], [2.177, 0.738, 1.674], [5.993, 8.525, 6.296], [2.319, 6.641, 6.038], [0.962, 8.221, 3.427], [0.335, 9.634, 4.676], [0.786, 0.301, 0.752], [8.321, 9.357, 4.299], [6.863, 4.253, 1.393], [2.581, 3.399, 6.647], [1.659, 2.104, 2.748]], "C": [[0.444, 5.432, 2.343], [7.769, 6.878, 2.018], [7.724, 9.391, 8.408], [8.34, 4.049, 8.72], [9.673, 4.702, 5.371], [3.754, 2.208, 6.301], [0.261, 2.779, 2.059], [8.303, 6.736, 5.037], [9.054, 9.221, 8.226], [3.684, 9.334, 5.011], [6.543, 1.876, 3.309], [1.897, 2.451, 9.291], [5.362, 9.424, 3.129], [2.556, 2.662, 3.896], [6.389, 0.583, 2.399], [3.873, 1.934, 3.395], [9.399, 3.437, 6.095], [8.499, 5.303, 4.842], [9.161, 2.249, 3.036], [5.703, 6.59, 0.008]]}}, "run_times": ["melt and quenches on learned NEPs in LAMMPS, and an anneal on PET-MAD-S 1.6, 6 runs (100 atoms): 3,590 to 4,437 s each on 4 vCPUs (AMD EPYC).", "r²SCAN+rVV10 relaxation in VASP, 6 runs (100 atoms): 479 to 974 s each on 16 vCPUs (AMD EPYC, Intel Xeon).", "r²SCAN response to a field in VASP, with no result, 2 runs: 41 to 2,541 s each on 16 vCPUs (AMD EPYC).", "r²SCAN+rVV10 elastic constants in VASP, 4 runs (100 atoms): 710 to 1,193 s each on 16 vCPUs (AMD EPYC, Intel Xeon).", "HSE06 levels in VASP, 4 runs (100 atoms): 29 to 69 s each on 16 vCPUs (AMD EPYC, Intel Xeon).", "r²SCAN optical spectrum in VASP, 4 runs (100 atoms): 140 to 256 s each on 16 vCPUs (AMD EPYC, Intel Xeon).", "r²SCAN response to a field in VASP, 2 runs (100 atoms): 1,014 to 1,369 s each on 16 vCPUs (AMD EPYC).", "r²SCAN+rVV10 force constants in VASP, 2 runs (100 atoms): 345 to 526 s each on 16 vCPUs (AMD EPYC, Intel Xeon).", "r²SCAN+rVV10 elastic constants in VASP, with no result, 2 runs: 261 to 419 s each on 16 vCPUs (AMD EPYC, Intel Xeon)."]}